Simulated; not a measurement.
{"formula": "VNiZn2", "space_group": "P4mm", "property": "relaxed structure and formation energy", "method": {"name": "r²SCAN", "program": "dft", "known_error": "On magnetic metals in our tests, it missed measured formation enthalpies by 0.08 eV per atom and volumes by 2% on average. Its competing phases and elements may have used any of our builds. Put on one zero, their energies agreed within 0.13 meV per atom in nine of ten, but about one magnetic run in fifty ended in another state."}, "notes": ["A learned potential took the relaxation's first steps, and DFT finished it. No distortion of lower symmetry was looked for, except any that an order of spins or orbitals brings, so the crystal may be unstable against one.", "The hull is built from a list of measured and predicted phases of these elements, in the same method. Most of those were relaxed by a learned potential and then loosely by DFT, which in a few left the potential's cell as it was.", "In our tests the cohesive energies of 22 transition metals missed by 0.4 eV per atom on average, and a compound carries its elements' errors in proportion.", "The states at the Fermi level are averaged over about 0.1 eV.", "A label such as Zn1 counts that element's sites, in the structure's order.", "The formation energy is relative to bcc V, ferromagnetic fcc Ni and hcp Zn.", "Our list of phases has no other structure of this formula, so none was compared."], "caution": "Some of these results are doubtful; see the notes after them.", "structure": {"cell": {"a": 2.638, "c": 7.336}, "sites": [["V", "1a", 0, 0, 0], ["Ni", "1b", 0.5, 0.5, 0.2352], ["Zn", "1a", 0, 0, 0.4627], ["Zn", "1b", 0.5, 0.5, 0.7314]], "relaxed_in": "r²SCAN", "before_relaxation": {"source": "a calculated one from the Alexandria database", "space_group": "P4mm", "cell": {"a": 2.642, "c": 7.505}, "sites": [["V", "1a", 0, 0, 0], ["Ni", "1b", 0.5, 0.5, 0.2299], ["Zn", "1a", 0, 0, 0.4621], ["Zn", "1b", 0.5, 0.5, 0.7369]]}}, "values": {"formation_energy_eV_per_atom": -0.142, "energy_above_hull_meV_per_atom": 51, "cohesive_energy_eV_per_atom": 3.21, "band_gap_eV": 0.0, "states_at_fermi_level_per_eV_per_atom": 0.39, "unenhanced_sommerfeld_coefficient_mJ_per_K2_per_mol_of_atoms": 0.91, "density_g_per_cm3": 7.82, "volume_Å3_per_atom": 12.76, "magnetic_order": "antiferromagnetic", "kind_of_order_is_decided_in_this_method": true, "net_moment_μB_per_formula_unit": 0.0, "dimensions_of_bonding": 3, "is_polar": true, "nearest_neighbours_Å": {"Ni–Zn": 2.5, "V–Ni": 2.54, "Zn–Zn": 2.64}, "neighbours": {"V": "4 Ni at 2.54 Å, 4 V at 2.64 Å and 4 Zn at 2.71 Å [cuboctahedron]", "Ni": "4 Zn at 2.50 Å, 4 V at 2.54 Å and 4 Ni at 2.64 Å [cuboctahedron]", "Zn1": "4 Ni at 2.50 Å and 8 Zn (4 at 2.64 and 4 at 2.71 Å) [cuboctahedron]", "Zn2": "8 Zn (4 at 2.64 and 4 at 2.71 Å) and 4 V at 2.71 Å [cuboctahedron]"}, "lowest_mixture_of_other_formulas": [{"formula": "Ni16Zn53", "space_group": "Cmce", "share_of_atoms": 0.622, "formation_energy_eV_per_atom": -0.201, "structure_is_from": "the Materials Project"}, {"formula": "V3Ni", "space_group": "Pm-3n", "share_of_atoms": 0.333, "formation_energy_eV_per_atom": -0.17, "structure_is_from": "the Materials Project"}, {"formula": "NiZn", "space_group": "P4/mmm", "share_of_atoms": 0.045, "formation_energy_eV_per_atom": -0.254, "structure_is_from": "the Materials Project"}], "energy_above_that_mixture_meV_per_atom": 51}, "notes_on_the_results": {"notes": ["Only some starts reach its moments, and DFT often gives such a metal moments that the real one lacks, so this one's may not be real."]}, "run_times": {"relaxation_and_ground_state": ["The learned potential PET-OMat, first guess at the structure, which DFT may not use (4 atoms): 12 s on 4 vCPUs (AMD EPYC).", "r²SCAN single point, 15 runs: from 6 s (4 atoms, 243 k-points, spin-polarised) to 43 s (8 atoms, 1,125 k-points, spin-polarised) on 4 vCPUs (AMD EPYC), summing to 3.9 min.", "r²SCAN relaxation, 2 runs (4 atoms, 726 k-points): 15 s (6 steps) and 17 s (7 steps) on 4 vCPUs (AMD EPYC).", "r²SCAN relaxation, 4 runs: from 15 s (4 atoms, 4,056 k-points, 5 steps) to 30 s (8 atoms, 384 k-points, spin-polarised, 9 steps) on 16 vCPUs (AMD EPYC), summing to 83 s.", "r²SCAN single point with band energies (8 atoms, 1,125 k-points, bands at 184 k-points, spin-polarised): 22 s on 16 vCPUs (AMD EPYC).", "Together these used 47 vCPU-minutes."]}}